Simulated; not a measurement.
{"series": "Capture at the levels of Al_C–C_i in diamond", "what_changes": "the charge", "about": "These values are gathered from the members' own records, and the series may have further members that aren't given here. A pair of members is compared in the methods that have both. The methods disagree on it if two put it in opposite orders, each by more than any stated margin, and it's otherwise too close to tell if one is within that margin. Signs are counted likewise. A percentage is null where the mean size is within the margin. Agreement between methods doesn't show that they're right.", "quantities": [{"quantity": "the level above the valence band, in eV", "methods_and_checks": ["DFT, in supercells of 120 to 224 sites, with the screened hybrid HSE06, r²SCAN with 1/ε∞ of exact exchange (DD-r²SCAN), the middle-range hybrid HISS and plain r²SCAN. Each has its own band edges and its own curves, along the line between the two charges' minima. A small v is a vacancy. HSE06's levels passed their lab check, missing 55 measured ones, mostly in Si, Ge and GaN, by 0.13 eV on average (10% of the gap), while HISS's and r²SCAN's failed it. HSE06's differences within a host missed by 0.14 eV, nearly their own mean size, its only three in oxides were about 0.4 eV too shallow, and no gate oxide or silicon nitride was checked."], "members": [{"member": "(+3/+2)", "note": "Its own record has further notes. In Al_C–C_i(+3), Al has left its site. In Al_C–C_i(+2), Al has left its site.", "HSE06": 0.65, "DD-r²SCAN": 0.71, "HISS": 0.94}, {"member": "(+2/+1)", "note": "+1 is never the stable charge if another defect of the same atoms counts at +2. Its own record has further notes. In Al_C–C_i(+2), Al has left its site. In Al_C–C_i(+1), Al has left its site.", "DD-r²SCAN": 1.55, "HISS": 1.67, "r²SCAN": 0.95}, {"member": "(0/-1)", "note": "Its own record has further notes.", "HSE06": 2.47, "DD-r²SCAN": 2.45, "HISS": 2.74, "r²SCAN": 1.88}, {"member": "(-1/-2)", "note": "Its own record has further notes.", "HSE06": 3.98, "DD-r²SCAN": 4.18, "HISS": 4.45, "r²SCAN": 3.49}]}, {"quantity": "the mean of the two charges' relaxation energies, in eV", "methods_and_checks": ["DFT, in supercells of 120 to 224 sites, with the screened hybrid HSE06, r²SCAN with 1/ε∞ of exact exchange (DD-r²SCAN), the middle-range hybrid HISS and plain r²SCAN. Each has its own band edges and its own curves, along the line between the two charges' minima. A small v is a vacancy. These missed their lab check: 20 in HSE06, mostly in GaN, were too large by 0.17 eV on average (53% of their mean), as an offset and not a factor, though changes within a host were good to 28%."], "members": [{"member": "(+3/+2)", "note": "Its own record has further notes. In Al_C–C_i(+3), Al has left its site. In Al_C–C_i(+2), Al has left its site.", "HSE06": 1.67, "DD-r²SCAN": 1.68, "HISS": 1.92, "r²SCAN": 1.47}, {"member": "(+2/+1)", "note": "+1 is never the stable charge if another defect of the same atoms counts at +2. Its own record has further notes. In Al_C–C_i(+2), Al has left its site. In Al_C–C_i(+1), Al has left its site.", "HSE06": 0.45, "DD-r²SCAN": 0.47, "HISS": 0.51, "r²SCAN": 0.41}, {"member": "(0/-1)", "note": "Its own record has further notes.", "HSE06": 0.96, "DD-r²SCAN": 1.13, "r²SCAN": 0.96}, {"member": "(-1/-2)", "note": "Its own record has further notes.", "HSE06": 0.47, "DD-r²SCAN": 0.52, "HISS": 0.57, "r²SCAN": 0.45}]}, {"quantity": "the classical barrier to capturing an electron, in eV, where the level is in the gap and the curves give one under 2.5", "methods_and_checks": ["DFT, in supercells of 120 to 224 sites, with the screened hybrid HSE06, r²SCAN with 1/ε∞ of exact exchange (DD-r²SCAN), the middle-range hybrid HISS and plain r²SCAN. Each has its own band edges and its own curves, along the line between the two charges' minima. A small v is a vacancy. These missed their lab check: half of 16 in HSE06 were 0.12 to 2.3 eV where the measured activation energy is under 0.09, so a high one doesn't show that the real capture is slow."], "members": [{"member": "(+3/+2)", "note": "Its own record has further notes. In Al_C–C_i(+3), Al has left its site. In Al_C–C_i(+2), Al has left its site. HSE06's and DD-r²SCAN's rest on an extended curve."}, {"member": "(+2/+1)", "note": "+1 is never the stable charge if another defect of the same atoms counts at +2. Its own record has further notes. In Al_C–C_i(+2), Al has left its site. In Al_C–C_i(+1), Al has left its site. HSE06's is over 1.3."}, {"member": "(0/-1)", "note": "Its own record has further notes. HSE06's is 0.5 to 1.0, by where the extension begins. DD-r²SCAN's, HISS's and r²SCAN's rest on an extended curve."}, {"member": "(-1/-2)", "note": "Its own record has further notes."}]}, {"quantity": "the classical barrier to capturing a hole, in eV, where the level is in the gap and the curves give one under 2.5", "methods_and_checks": ["DFT, in supercells of 120 to 224 sites, with the screened hybrid HSE06, r²SCAN with 1/ε∞ of exact exchange (DD-r²SCAN), the middle-range hybrid HISS and plain r²SCAN. Each has its own band edges and its own curves, along the line between the two charges' minima. A small v is a vacancy. These missed their lab check: half of 16 in HSE06 were 0.12 to 2.3 eV where the measured activation energy is under 0.09, so a high one doesn't show that the real capture is slow."], "members": [{"member": "(+3/+2)", "note": "Its own record has further notes. In Al_C–C_i(+3), Al has left its site. In Al_C–C_i(+2), Al has left its site."}, {"member": "(+2/+1)", "note": "+1 is never the stable charge if another defect of the same atoms counts at +2. Its own record has further notes. In Al_C–C_i(+2), Al has left its site. In Al_C–C_i(+1), Al has left its site."}, {"member": "(0/-1)", "note": "Its own record has further notes. HSE06's is not found, as the level stops moving."}, {"member": "(-1/-2)", "note": "Its own record has further notes. HSE06's is over 2.5."}]}]}